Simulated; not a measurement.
{"formula": "K6BaCl8", "space_group": "Fm-3m", "property": "spin–orbit splittings at the band edges", "method": {"name": "r²SCAN with spin–orbit coupling", "program": "dft", "known_error": "In our tests on 11 semiconductors with no atom heavier than tellurium, r²SCAN's split-off energies were typically 5% under the measured ones (in Carrier and Wei, arXiv:cond-mat/0403409), while its gaps are usually too narrow, and its spin splittings have had only one test against measurement (Sakano et al., arXiv:1205.3005)."}, "notes": ["The bands, and so the gap, were made self-consistent with spin–orbit coupling, with no atom moved.", "The crystal has an inversion, which with time reversal keeps every level twofold, so no band's spins are split.", "The remaining notes are on the crystal's structure and ground state.", "The gap of a halide in r²SCAN+rVV10 is typically 25 to 35% too narrow, by our tests."], "values": {"r²SCAN_gap_without_the_coupling_eV": 5.98, "r²SCAN_gap_with_the_coupling_eV": 5.94, "valence_top_at": "L", "conduction_bottom_at": "Γ", "valence_spin_splitting_meV": 0, "valence_spin_splitting_coefficient_α_eV_Å": 0, "conduction_spin_splitting_meV": 0, "conduction_spin_splitting_coefficient_α_eV_Å": 0}, "structure": {"cell": {"a": 12.573}, "sites": [["K", "24d", 0, 0.25, 0.25], ["Ba", "4a", 0, 0, 0], ["Cl", "8c", 0.25, 0.25, 0.25], ["Cl", "24e", 0.2401, 0, 0]], "relaxed_in": "r²SCAN+rVV10", "starting_structure": "a calculated one from the Alexandria database"}, "ground_state": {"method": "r²SCAN+rVV10", "program": "dft", "energy_above_hull_meV_per_atom": 50, "magnetic_order": "none"}, "notes_on_the_results": {"notes": ["Without the coupling, neither edge is a threefold level that lies clear of the other bands, so no split-off energy is given."]}, "run_times": {"this_property": ["r²SCAN single point, 2 runs (15 atoms): 9 s (3×3×3 k-mesh) and 14 s (5×5×5 k-mesh) on 4 vCPUs (Intel Xeon).", "r²SCAN single point with band energies, 2 runs (15 atoms, 3×3×3 k-mesh): 18 s (bands at 22 k-points) and 20 s (bands at 9 k-points) on 4 vCPUs (Intel Xeon).", "r²SCAN+SOC single point with band energies (15 atoms, 3×3×3 k-mesh, with a search for the band edges over many further k-points): 23 s on 16 vCPUs (Intel Xeon).", "Together these used 10 vCPU-minutes."]}}